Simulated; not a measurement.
{"formula": "Ir3GaAl2", "space_group": "P4/mmm", "property": "Bader charges", "method": {"name": "r²SCAN, with Bader's analysis of the density", "program": "our DFT code", "known_error": "In our tests on over 100 crystals, our DFT code's and VASP's mean charges of an element differed by 0.01 e in the median, and by about 0.3 e at most, in perchlorates, where our DFT code's match a calculation with all the electrons."}, "notes": ["Sites are numbered by element in the order of the structure's list, and are given only where an element's atoms differ by 0.05 e or more.", "A Bader charge is not an oxidation state: in a salt it's usually smaller, and in an alloy it also counts how the atoms share the space.", "Our own script averages the atoms' charges, and gives any maximum of the density on a bond between two like atoms of a non-metal or metalloid to those atoms.", "Electrons between the atoms, as in an electride, count as an atom's unless the density has a maximum there.", "The values leave out spin–orbit coupling."], "structure": {"cell": {"a": 3.004, "c": 9.006}, "sites": [["Ir", "1a", 0, 0, 0], ["Ir", "2g", 0, 0, 0.3314], ["Ga", "1d", 0.5, 0.5, 0.5], ["Al", "2h", 0.5, 0.5, 0.1656]], "relaxed_in": "r²SCAN", "starting_structure": "a calculated one from the Alexandria database"}, "values": {"mean_charges_e": {"Ir": -1.83, "Ga": 0.9, "Al": 2.29}, "charges_of_unlike_sites_e": {"Ir1": -2.28, "Ir2": -1.6}, "mean_basin_volumes_Å3": {"Ir": 21.1, "Ga": 9.6, "Al": 4.2}}, "ground_state": {"method": "r²SCAN", "program": "our DFT code", "energy_above_hull_meV_per_atom": 8, "magnetic_order": "none"}, "run_times": {"this_property": ["Our DFT code, r²SCAN single point with Bader charges (6 atoms, 1,024 k-points): 13 s on 4 vCPUs (AMD EPYC)."]}}